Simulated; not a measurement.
{"formula": "Tm2Ti2O7", "space_group": "Fd-3m", "property": "shifts of the vibrations at Γ with pressure", "method": {"name": "harmonic modes at Γ, from force constants by perturbation theory in r²SCAN, in cells with 2% less and more volume, with the shape and atoms relaxed", "program": "Our DFT code, with our own scripts for the modes and their slopes", "known_error": "In our tests on 14 insulators without moments, half of 62 measured slopes, all under 10 cm⁻¹ per GPa, were met within 0.4, and nine in ten within 1.1."}, "notes": ["A Grüneisen parameter is −d ln ν/d ln V, and a slope is that times the frequency over the bulk modulus, both at zero pressure and 0 K.", "Under 50 cm⁻¹ neither a Grüneisen parameter nor a slope counts as a value, since a small error in the forces can change them much.", "In our tests, two codes' Grüneisen parameters differed by up to 0.15 for lines above 170 cm⁻¹, and mostly by up to 0.4 for those from 90 to 150, and none under 90 was compared. For a line near 90 cm⁻¹ that pressure softens fast, they were −5.9 and −4.4.", "Polar modes are taken at their transverse frequencies.", "Our tests of these vibrations against measurement had no crystal with a partly filled 4f shell in the core.", "The remaining notes are on the crystal's structure and ground state.", "A real form can lie above another if it is made at high pressure or temperature. DFT can also misrank two forms, as r²SCAN puts rutile above anatase, and hcp Co above bcc.", "Tm is calculated as trivalent, with its 4f electrons held in the core, so their moment and levels are left out. Its PAW file is pslibrary's, regenerated with an added f projector that was set by agreement with VASP.", "Tm's empty 4f level may really lie below the conduction band, and narrow the gap.", "The gap in r²SCAN is usually too narrow, unless a real 4f level lies inside it."], "caution": "Some of these results are doubtful; see the notes after them.", "values": {"highest_mode_slope_cm-1_per_GPa": 4.6, "highest_mode_gruneisen_parameter": 1.22, "least_gruneisen_parameter_of_modes_from_50_cm-1": 0.0, "modes": [{"frequency_cm-1": 15, "symmetry": "T2u", "allowed_in": "neither Raman nor infrared", "gruneisen_parameter": null, "slope_cm-1_per_GPa": null, "kinetic_energy_and_motion": "Tm 93%"}, {"frequency_cm-1": 60, "symmetry": "Eu", "allowed_in": "neither Raman nor infrared", "gruneisen_parameter": 14.0, "slope_cm-1_per_GPa": 4.0, "kinetic_energy_and_motion": "Tm 96%"}, {"frequency_cm-1": 62, "symmetry": "T1u", "allowed_in": "infrared", "gruneisen_parameter": 14.8, "slope_cm-1_per_GPa": 4.3, "kinetic_energy_and_motion": "Ti 83%, Tm 16%"}, {"frequency_cm-1": 64, "symmetry": "T2u", "allowed_in": "neither Raman nor infrared", "gruneisen_parameter": 21.9, "slope_cm-1_per_GPa": 6.6, "kinetic_energy_and_motion": "Ti 93%"}, {"frequency_cm-1": 92, "symmetry": "T1u", "allowed_in": "infrared", "gruneisen_parameter": 10.3, "slope_cm-1_per_GPa": 4.5, "kinetic_energy_and_motion": "Tm 67%, O 32%"}, {"frequency_cm-1": 158, "symmetry": "T1u", "allowed_in": "infrared", "gruneisen_parameter": 3.8, "slope_cm-1_per_GPa": 2.8, "kinetic_energy_and_motion": "O 62%, Tm 33%"}, {"frequency_cm-1": 173, "symmetry": "Eu", "allowed_in": "neither Raman nor infrared", "gruneisen_parameter": 1.07, "slope_cm-1_per_GPa": 0.9, "kinetic_energy_and_motion": "O 77%, Ti 23%"}, {"frequency_cm-1": 226, "symmetry": "T1u", "allowed_in": "infrared", "gruneisen_parameter": 1.27, "slope_cm-1_per_GPa": 1.4, "kinetic_energy_and_motion": "O 84%"}, {"frequency_cm-1": 235, "symmetry": "A2u", "allowed_in": "neither Raman nor infrared", "gruneisen_parameter": 2.06, "slope_cm-1_per_GPa": 2.3, "kinetic_energy_and_motion": "Tm 84%"}, {"frequency_cm-1": 263, "symmetry": "T1g", "allowed_in": "neither Raman nor infrared", "gruneisen_parameter": 1.7, "slope_cm-1_per_GPa": 2.1, "kinetic_energy_and_motion": "O 100%"}, {"frequency_cm-1": 304, "symmetry": "T2u", "allowed_in": "neither Raman nor infrared", "gruneisen_parameter": 1.84, "slope_cm-1_per_GPa": 2.6, "kinetic_energy_and_motion": "O 100%"}, {"frequency_cm-1": 310, "symmetry": "T2g", "allowed_in": "Raman", "gruneisen_parameter": 1.96, "slope_cm-1_per_GPa": 2.9, "kinetic_energy_and_motion": "O 100%"}, {"frequency_cm-1": 333, "symmetry": "Eg", "allowed_in": "Raman", "gruneisen_parameter": 1.96, "slope_cm-1_per_GPa": 3.1, "kinetic_energy_and_motion": "O 100%"}, {"frequency_cm-1": 370, "symmetry": "A2u", "allowed_in": "neither Raman nor infrared", "gruneisen_parameter": 1.95, "slope_cm-1_per_GPa": 3.4, "kinetic_energy_and_motion": "O 66%, Ti 18%, Tm 16%"}, {"frequency_cm-1": 375, "symmetry": "T1u", "allowed_in": "infrared", "gruneisen_parameter": 2.21, "slope_cm-1_per_GPa": 3.9, "kinetic_energy_and_motion": "Ti 65%, O 33%; stretches Ti–O"}, {"frequency_cm-1": 410, "symmetry": "A2u", "allowed_in": "neither Raman nor infrared", "gruneisen_parameter": 0.0, "slope_cm-1_per_GPa": 0.0, "kinetic_energy_and_motion": "Ti 80%, O 19%"}, {"frequency_cm-1": 438, "symmetry": "T1u", "allowed_in": "infrared", "gruneisen_parameter": 1.85, "slope_cm-1_per_GPa": 3.8, "kinetic_energy_and_motion": "O 95%"}, {"frequency_cm-1": 454, "symmetry": "T2g", "allowed_in": "Raman", "gruneisen_parameter": 1.33, "slope_cm-1_per_GPa": 2.9, "kinetic_energy_and_motion": "O 100%"}, {"frequency_cm-1": 488, "symmetry": "Eu", "allowed_in": "neither Raman nor infrared", "gruneisen_parameter": 1.31, "slope_cm-1_per_GPa": 3.0, "kinetic_energy_and_motion": "Ti 75%, O 21%; stretches Ti–O"}, {"frequency_cm-1": 515, "symmetry": "A1g", "allowed_in": "Raman", "gruneisen_parameter": 1.09, "slope_cm-1_per_GPa": 2.6, "kinetic_energy_and_motion": "O 100%"}, {"frequency_cm-1": 551, "symmetry": "T1u", "allowed_in": "infrared", "gruneisen_parameter": 1.15, "slope_cm-1_per_GPa": 3.0, "kinetic_energy_and_motion": "O 73%, Ti 25%; stretches Ti–O"}, {"frequency_cm-1": 565, "symmetry": "T1g", "allowed_in": "neither Raman nor infrared", "gruneisen_parameter": 1.85, "slope_cm-1_per_GPa": 4.9, "kinetic_energy_and_motion": "O 100%; stretches Ti–O"}, {"frequency_cm-1": 583, "symmetry": "T2g", "allowed_in": "Raman", "gruneisen_parameter": 1.27, "slope_cm-1_per_GPa": 3.5, "kinetic_energy_and_motion": "O 100%"}, {"frequency_cm-1": 608, "symmetry": "T2u", "allowed_in": "neither Raman nor infrared", "gruneisen_parameter": 1.7, "slope_cm-1_per_GPa": 4.9, "kinetic_energy_and_motion": "O 100%; stretches Ti–O"}, {"frequency_cm-1": 802, "symmetry": "T2g", "allowed_in": "Raman", "gruneisen_parameter": 1.22, "slope_cm-1_per_GPa": 4.6, "kinetic_energy_and_motion": "O 100%; stretches Ti–O"}], "bulk_modulus_GPa": 212}, "structure": {"origin_choice": 2, "cell": {"a": 9.996}, "sites": [["Tm", "16c", 0, 0, 0], ["Ti", "16d", 0.5, 0.5, 0.5], ["O", "8a", 0.125, 0.125, 0.125], ["O", "48f", 0.4176, 0.125, 0.125]], "relaxed_in": "r²SCAN", "starting_structure": "a calculated one from the Materials Project"}, "ground_state": {"method": "r²SCAN", "program": "our DFT code", "energy_above_hull_meV_per_atom": 16, "magnetic_order_without_4f_moments": "none"}, "notes_on_the_results": {"notes": ["The line at 15 cm⁻¹ would turn imaginary within the range of volume, so its slope holds only close to the relaxed crystal.", "The lowest frequency is too near zero to tell whether the crystal would distort, since for such a vibration a real one under 20 cm⁻¹ can't be told from an imaginary one.", "A separate calculation of its harmonic spectrum, by frozen waves, found no imaginary mode at its own wavevectors.", "The remaining notes are on the crystal's structure and ground state.", "The crystal lies 16 meV per atom above another structure of this formula, one from the Materials Project in space group P2_1."]}, "run_times": {"this_property": ["Our DFT code, r²SCAN relaxation in a fixed cell, 3 runs (22 atoms, 6×6×6 k-mesh): from 10 s (1 step) to 13 s (3 steps) on 16 vCPUs (AMD EPYC), summing to 36 s.", "Our DFT code, r²SCAN DFPT Γ-point phonons with their ground state, 3 runs (22 atoms, 4×4×4 k-mesh): 4.2 to 5.8 min each on 16 vCPUs (Intel Xeon), summing to 14 min.", "Together these used 4.0 vCPU-hours."]}}